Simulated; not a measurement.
{"formula": "HfZr2FeCu2Al3", "space_group": "Amm2", "property": "electric field gradients and quadrupole couplings", "method": {"name": "r²SCAN", "program": "dft", "known_error": "In our tests on 74 crystals, none a known magnet or with a U, 83 quadrupole couplings lay typically 10% from the measured ones, but small ones can be far off, and in four salts with nearly degenerate d orbitals Fe's Mössbauer splittings were mostly 1.6 to 3 times too large."}, "notes": ["The gradients are for atoms at rest. Vzz is the tensor's principal value of largest size. A coupling is the size of eQVzz/h, for the isotope's tabulated quadrupole moment Q (Stone, IAEA, INDC(NDS)-0833, 2021). A site's number counts its element's sites in the structure's order.", "Spin–orbit coupling is left out, which can move the gradients at and beside Hf. In our tests it moved some heavy elements' by next to nothing, and Bi's in Bi₂Se₃ by over half.", "The gradients are those of the magnetic state, whose order, uneven filling of the orbitals or slight distortion can give a site a gradient or an asymmetry that the structure's symmetry forbids. Where it makes a site's atoms differ, the largest is given. An NQR line leaves out the hyperfine field of that order, which would split it.", "The remaining notes are on the crystal's structure and ground state.", "r²SCAN puts the magnetic metals Cr, Fe and Co too low in energy beside many of their compounds, so one that has been made can seem unstable, most of all where that element is among its competing phases.", "A non-collinear magnetic order, of which none was calculated, may be lower.", "r²SCAN can give a metal moments that are too large, or that the real one lacks, and can choose the wrong order."], "caution": "Some of these results are doubtful; see the notes after them.", "values": {"sites": {"Hf": {"Vzz_1e21_V_per_m2": -13.2, "asymmetry": 0.3, "isotope": "177Hf", "quadrupole_coupling_size_MHz": 1076, "highest_NQR_line_MHz": 229}, "Zr": {"Vzz_1e21_V_per_m2": -4.91, "asymmetry": 0.05, "isotope": "91Zr", "quadrupole_coupling_size_MHz": 20.9, "highest_NQR_line_MHz": 6.26}, "Fe": {"Vzz_1e21_V_per_m2": 0.47, "asymmetry": 0.54}, "Cu": {"Vzz_1e21_V_per_m2": -4.45, "asymmetry": 0.3, "Vzz_axis": "along a", "isotope": "63Cu", "quadrupole_coupling_size_MHz": 23.7, "highest_NQR_line_MHz": 12.0}, "Al1": {"Vzz_1e21_V_per_m2": -1.09, "asymmetry": 0.1, "isotope": "27Al", "quadrupole_coupling_size_MHz": 3.88, "highest_NQR_line_MHz": 1.16}, "Al2": {"Vzz_1e21_V_per_m2": -1.36, "asymmetry": 0.4, "isotope": "27Al", "quadrupole_coupling_size_MHz": 4.81, "highest_NQR_line_MHz": 1.4}}}, "structure": {"cell": {"a": 4.079, "b": 11.1, "c": 6.485}, "sites": [["Hf", "2a", 0, 0, 0], ["Zr", "4d", 0, 0.2054, 0.3839], ["Fe", "2a", 0, 0, 0.5971], ["Cu", "4e", 0.5, 0.1644, 0.0894], ["Al", "2b", 0.5, 0, 0.3497], ["Al", "4e", 0.5, 0.1216, 0.7113]], "relaxed_in": "r²SCAN", "starting_structure": "a calculated one from the Open Quantum Materials Database"}, "ground_state": {"method": "r²SCAN", "program": "dft", "energy_above_hull_meV_per_atom": 64, "magnetic_order": "antiferromagnetic"}, "notes_on_the_results": {"notes": ["By Löwdin's projections, Cu's d orbitals hold 9.63 electrons, and dxy + dx²−y² − (dxz + dyz)/2 − dz² is 0.00, with z along the axis of Vzz. These counts move charge from anions to cations, so they compare only between sites with like neighbours, and to about 0.03 electron. A positive imbalance makes Vzz more positive, but uneven p orbitals, which aren't counted, often outweigh it.", "At Hf, Zr, Fe, Al1 and Al2, a coarser mesh of k-points may change the gradient by up to a quarter, or by 0.04 × 10²¹ V/m² where it is small."]}, "run_times": {"this_property": ["r²SCAN single point with electric field gradients, 2 runs (18 atoms, spin-polarised): 2.3 min (360 k-points) and 3.1 min (640 k-points) on 16 vCPUs (AMD EPYC).", "r²SCAN single point (18 atoms, 360 k-points, spin-polarised): 3.2 min on 16 vCPUs (AMD EPYC).", "Together these used 2.3 vCPU-hours."]}}